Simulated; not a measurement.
{"formula": "Cu2Mn3Cr(PO4)6", "space_group": "P1", "property": "magnetic ground state among collinear orders", "method": {"name": "r²SCAN+U (U = 3 eV on Cu, 1.7 eV on Mn and 1 eV on Cr)", "program": "dft", "known_error": "On oxides and halides with a U in our tests, it told rightly whether a magnet has a net moment or is an antiferromagnet in 158 of 184, missed measured ordered moments by 0.3 μB on average, and gave an order to 10 of 11 that really have none. Its competing phases and elements may have used any of our builds. Put on one zero, their energies agreed within 0.13 meV per atom in nine of ten, but about one magnetic run in fifty ended in another state."}, "notes": ["The moments are spins alone, and a site's is that within a sphere whose radius is about 0.4 of its atom's shortest bond.", "A label such as Cu1 counts that element's sites, in the structure's order.", "In our tests on ten oxides and oxychlorides of divalent Cu, the gap in r²SCAN with a U missed measured ones by 0.4 eV on average, and was from 1.0 too narrow to 0.4 too wide.", "Where Cu is beyond divalent, the gap and the moments can be false: r²SCAN with a U gave both to LaCuO₃, whose films are paramagnetic metals (Wang et al., arXiv:2504.07369, 2025).", "With a U, an order of the d orbitals can distort a crystal far more than it really does."], "caution": "Some of these results are doubtful; see the notes after them.", "values": {"magnetic_order": "ferrimagnetic", "kind_of_order_is_decided_in_this_method": true, "net_moment_μB_per_formula_unit": 1.0, "magnetisation_T": 0.028, "site_moments_μB": {"Cu1": 0.77, "Cu2": 0.78, "Mn1": 2.56, "Mn2": -3.26, "Mn3": -2.56, "Cr": 2.36, "O14": 0.04, "O22": 0.05, "O18": 0.07, "O8": 0.04, "O17": 0.03}, "list_of_orders": [{"order": "the ground state's order (spins opposed in all of the Cu1–Mn3 pairs at 2.89 Å, none of the Cu1–Mn1 pairs at 2.90 Å, all of the Mn1–Mn2 pairs at 4.41 Å and none of the Cr–Cu1 pairs at 4.86 Å)", "energy_meV_per_magnetic_atom": -4.4}, {"order": "spins opposed in none of the Cu1–Mn3 pairs at 2.89 Å, all of the Cu1–Mn1 pairs at 2.90 Å, all of the Mn1–Mn2 pairs at 4.41 Å and all of the Cr–Cu1 pairs at 4.86 Å", "energy_meV_per_magnetic_atom": -4.1}, {"order": "spins opposed in none of the Cu1–Mn3 pairs at 2.89 Å, none of the Cu1–Mn1 pairs at 2.90 Å, all of the Mn1–Mn2 pairs at 4.41 Å and all of the Cr–Cu1 pairs at 4.86 Å", "energy_meV_per_magnetic_atom": -2.0}, {"order": "parallel spins on Cu1, Mn1, Mn2, Mn3 and Cr with Cu2 opposed", "energy_meV_per_magnetic_atom": 0}]}, "structure": {"cell": {"a": 8.168, "b": 8.366, "c": 8.428, "alpha": 118.68, "beta": 91.1, "gamma": 118.82}, "sites": [["Cu", "1a", 0, 0, 0], ["Cu", "1a", 0.4989, 0.9954, 0.4906], ["Mn", "1a", 0.1369, 0.7115, 0.8514], ["Mn", "1a", 0.362, 0.2875, 0.6452], ["Mn", "1a", 0.8589, 0.2828, 0.1402], ["Cr", "1a", 0.6389, 0.7162, 0.3537], ["P", "1a", 0.0443, 0.7797, 0.2425], ["P", "1a", 0.2501, 0.5083, 0.4632], ["P", "1a", 0.4502, 0.212, 0.9634], ["P", "1a", 0.5505, 0.7917, 0.0357], ["P", "1a", 0.7468, 0.4865, 0.5305], ["P", "1a", 0.954, 0.2114, 0.7467], ["O", "1a", 0.0494, 0.8076, 0.0703], ["O", "1a", 0.0852, 0.3259, 0.2644], ["O", "1a", 0.1131, 0.1795, 0.6841], ["O", "1a", 0.186, 0.6312, 0.6206], ["O", "1a", 0.2452, 0.0223, 0.9431], ["O", "1a", 0.2491, 0.9491, 0.3952], ["O", "1a", 0.3117, 0.3834, 0.5019], ["O", "1a", 0.3828, 0.8108, 0.986], ["O", "1a", 0.4099, 0.6861, 0.4411], ["O", "1a", 0.4338, 0.1755, 0.765], ["O", "1a", 0.4796, 0.423, 0.1188], ["O", "1a", 0.5347, 0.5876, 0.8878], ["O", "1a", 0.5616, 0.8295, 0.2331], ["O", "1a", 0.5884, 0.3083, 0.5548], ["O", "1a", 0.6137, 0.1824, 0.0012], ["O", "1a", 0.682, 0.6091, 0.4947], ["O", "1a", 0.7513, 0.0335, 0.5857], ["O", "1a", 0.7554, 0.9822, 0.0571], ["O", "1a", 0.8079, 0.3617, 0.3705], ["O", "1a", 0.8897, 0.8164, 0.3111], ["O", "1a", 0.9144, 0.6704, 0.7278], ["O", "1a", 0.9432, 0.1821, 0.9171], ["O", "1a", 0.9938, 0.4335, 0.8062], ["O", "1a", 0.9981, 0.5536, 0.1768]], "relaxed_in": "r²SCAN+U (U = 3 eV on Cu, 1.7 eV on Mn and 1 eV on Cr)", "starting_structure": "a calculated one from the Alexandria database"}, "ground_state": {"method": "r²SCAN+U", "program": "dft", "energy_above_hull_meV_per_atom": 47}, "notes_on_the_results": {"notes": ["By their coarse meshes of k-points, the list's energies can be several meV off.", "The crystal's relaxation began in space group R3 with 36 atoms in the primitive cell, and didn't keep that symmetry.", "Spins are parallel out to 2.85 Å, and opposed in all of the Cu1–Mn3 pairs at 2.88 Å and in none of the Cu1–Mn1 pairs at 2.90 Å.", "This is the lowest state found from 97 collinear starts. The list's distances and energies, per Cu or Mn or Cr atom, are from rougher runs with fewer k-points, on the structure relaxed from parallel spins. With the two compared states relaxed and with the full k-points, this state lies 4.6 meV per Cu or Mn or Cr atom below the state whose large Cu, Mn and Cr spins are parallel. The list leaves out further states, from −1.8 up.", "The electrons with a U may settle in several states, and this is the lowest that a search found in this cell. The orbitals with a U have less symmetry than the starting structure, and the atoms were free to follow. A run that starts from free atoms' orbitals, with high parallel spins, ends instead in a metal. That lies 13 meV per atom above the lowest state that a search of the orbitals finds, with both on a starting guess that a learned potential had relaxed and DFT hadn't."]}}